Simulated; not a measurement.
{"formula": "BaV7O9", "space_group": "P4/mmm", "property": "plasma frequency and Fermi velocity", "method": {"name": "r²SCAN+U (U = 1 eV on V)", "program": "The DFT code and BoltzTraP2 26.3.1", "known_error": "In our tests on 28 metals, its plasma frequencies missed the measured ones by 13% in the median and were mostly too high, most of all in the magnets Fe and FeSn, at 1.7 and 2.6 times the measured."}, "notes": ["BoltzTraP2 interpolated the bands from 390 irreducible k-points. The sums over the Fermi surface are at 300 K, without spin–orbit coupling. The plasma frequency is Drude's, unscreened. All electrons are taken to have one mean free path λ, which isn't calculated. Correlations that make electrons heavier are left out.", "These figures depend on the U, and this method can leave a real Mott insulator metallic.", "These are the figures of the magnetic order that is given, and can change much with that order.", "The remaining notes are on the crystal's structure and ground state.", "r²SCAN+U can choose the wrong magnetic order, or give one to a crystal that really has none."], "caution": "Some of these results are doubtful; see the notes after them.", "values": {"plasma_frequency_eV": 1.54, "rms_fermi_velocity_1e5_m_per_s": 2.87, "resistivity_times_mean_free_path_1e-16_ohm_m2": 60.8, "lowest_plasma_frequency_eV": 0.01, "highest_plasma_frequency_eV": 1.89, "resistivity_times_mean_free_path_along_best_axis_1e-16_ohm_m2": 40.5, "resistivity_times_mean_free_path_along_worst_axis_1e-16_ohm_m2": null}, "structure": {"cell": {"a": 3.992, "c": 12.031}, "sites": [["Ba", "1a", 0, 0, 0], ["V", "1d", 0.5, 0.5, 0.5], ["V", "2h", 0.5, 0.5, 0.163], ["V", "4i", 0, 0.5, 0.3331], ["O", "1c", 0.5, 0.5, 0], ["O", "2e", 0, 0.5, 0.5], ["O", "2g", 0, 0, 0.3361], ["O", "4i", 0, 0.5, 0.174]], "relaxed_in": "r²SCAN+U (U = 1 eV on V)", "starting_structure": "a guess, made by putting other elements into another crystal's structure, and relaxing or resizing it with learned potentials"}, "ground_state": {"method": "r²SCAN+U", "program": "dft", "energy_above_hull_meV_per_atom": 186, "magnetic_order": "antiferromagnetic", "kind_of_order_is_decided_in_this_method": false}, "notes_on_the_results": {"notes": ["The plasma frequency is 1.89 eV in the ab plane and 0.01 along c, with a root mean square of 1.54. On their own k-mesh, these sums have 0.12 states per eV and atom at the Fermi level.", "The resistivity times λ is 40.5 × 10⁻¹⁶ Ω m² in the ab plane and over 100000 along c, with a harmonic mean of 60.8. A product of over 999 isn't given as a value, since it is only rough, and the k-mesh's noise can make it far too low.", "A plasma frequency under 0.2 eV may be mostly the k-mesh's noise.", "The remaining notes are on the crystal's structure and ground state.", "The lowest calculated mixture of competing phases rests on the fitted energy of V, with which that metal's compounds are usually off by 0.1 eV for each of its atoms, and seldom by over 0.3. Alloys and other metal-rich compounds of V are left out in r²SCAN+U, and one of them might lower the mixture.", "The magnetic order is undecided, since the states that were compared may fill their orbitals differently.", "In its magnetic order, a distortion shifts atoms by up to 0.04 Å, which is averaged out in the structure that is given.", "The crystal comes out as a metal with its U, which suits insulators: a U favours moments, and an order of charges or orbitals that would open a gap can be missed."]}, "run_times": {"this_property": ["r²SCAN+U single point with band energies, 7 runs (34 atoms, 242 k-points, spin-polarised): from 70 s (bands at 36 k-points) to 9.4 min (bands at 320 k-points) on 16 vCPUs (AMD EPYC), summing to 31 min.", "BoltzTraP2, band interpolation and Boltzmann transport, 4 runs (34 atoms, 18 bands): from 5 s (36 irreducible k-points) to 8 s (390 irreducible k-points) on 4 vCPUs (AMD EPYC), summing to 23 s.", "Together these used 8.4 vCPU-hours."]}}